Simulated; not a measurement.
{"formula": "HgIn2S4", "space_group": "Fd-3m", "property": "phonon spectrum", "method": {"name": "harmonic phonons by finite displacements in r²SCAN", "program": "The DFT code for the forces and phonopy 4.13 for the interpolation, with our own scripts for the force constants and sums", "known_error": "In our tests of r²SCAN on insulators without moments, the highest optical frequency at Γ, without any longitudinal shift, was typically 1.3% from the measured one (91 crystals) and the entropy at 298 K 1.2% (62), with nine in ten within about 6 and 4%, but one soft polar mode was 30% too low."}, "notes": ["The force constants are from frozen waves at 3 distinct wavevectors, on a superlattice that is at least 15 Å across.", "The LO–TO splitting is from Born charges and ε∞ found by perturbation theory with r²SCAN.", "The sums over the modes are given whether or not the crystal survives to each temperature, and leave out anharmonicity and thermal expansion.", "An instability between the calculated wavevectors could be missed, as could a weak one to a uniform strain.", "The Debye temperature is that of a Debye spectrum with the same mean frequency, and can lie far from the usual one, which rests on the sound waves.", "The dispersion's lines are in the reciprocal axes of the conventional cell, and run from Γ up to the wave that doubles the primitive cell. A point with * is interpolated, which is least sure for the lowest branches, and can make a real mode imaginary. At ζ = 0 the longitudinal modes have their shift for that direction.", "The values leave out spin–orbit coupling."], "caution": "The crystal's structure or ground state is in some doubt; see the notes after the results.", "values": {"has_imaginary_modes": false, "highest_frequency_cm-1": 351, "optical_frequencies_at_gamma_cm-1": [46, 46, 46, 53, 53, 53, 60, 60, 60, 80, 80, 154, 154, 154, 175, 175, 175, 186, 187, 187, 209, 209, 209, 222, 222, 222, 226, 226, 226, 274, 274, 286, 286, 286, 296, 296, 296, 350, 351], "frequencies_at_zone_boundary_cm-1": {"L": [31, 31, 38, 38, 46, 51, 58, 58, 59, 73, 73, 98, 98, 120, 123, 135, 135, 165, 179, 179, 193, 210, 210, 214, 214, 215, 230, 230, 246, 246, 256, 258, 258, 265, 285, 285, 290, 290, 307, 322, 344, 346], "X": [38, 38, 38, 38, 50, 50, 65, 65, 71, 71, 98, 98, 108, 108, 117, 117, 145, 145, 180, 180, 203, 203, 212, 212, 222, 222, 244, 244, 255, 255, 263, 263, 264, 264, 280, 280, 280, 280, 315, 315, 342, 342]}, "dispersion_cm-1": {"(ζ, 0, 0)": {"ζ = 0": [0, 0, 0, 46, 46, 50, 53, 53, 53, 60, 60, 60, 80, 80, 154, 154, 157, 175, 175, 175, 186, 187, 187, 209, 209, 222, 222, 222, 226, 226, 226, 260, 274, 274, 286, 286, 296, 296, 296, 316, 350, 351], "ζ = 1/2*": [30, 30, 42, 42, 46, 52, 57, 57, 60, 67, 78, 78, 78, 89, 143, 143, 149, 171, 177, 184, 189, 189, 209, 214, 214, 222, 222, 236, 238, 238, 243, 262, 268, 269, 282, 282, 293, 293, 302, 314, 346, 348], "ζ = 1": [38, 38, 38, 38, 50, 50, 65, 65, 71, 71, 98, 98, 108, 108, 117, 117, 145, 145, 180, 180, 203, 203, 212, 212, 222, 222, 244, 244, 255, 255, 263, 263, 264, 264, 280, 280, 280, 280, 315, 315, 342, 342]}, "(ζ, ζ, 0)": {"ζ = 0": [0, 0, 0, 46, 46, 50, 53, 53, 53, 60, 60, 60, 80, 80, 154, 154, 157, 175, 175, 175, 186, 187, 187, 209, 209, 222, 222, 222, 226, 226, 226, 260, 274, 274, 286, 286, 296, 296, 296, 316, 350, 351], "ζ = 1/2*": [24, 39, 41, 44, 45, 47, 57, 59, 68, 69, 84, 85, 99, 100, 132, 134, 143, 162, 180, 190, 191, 196, 211, 214, 214, 220, 232, 235, 240, 244, 255, 261, 265, 266, 281, 283, 289, 290, 307, 319, 344, 346], "ζ = 1": [38, 38, 38, 38, 50, 50, 65, 65, 71, 71, 98, 98, 108, 108, 117, 117, 145, 145, 180, 180, 203, 203, 212, 212, 222, 222, 244, 244, 255, 255, 263, 263, 264, 264, 280, 280, 280, 280, 315, 315, 342, 342]}, "(ζ, ζ, ζ)": {"ζ = 0": [0, 0, 0, 46, 46, 50, 53, 53, 53, 60, 60, 60, 80, 80, 154, 154, 157, 175, 175, 175, 186, 187, 187, 209, 209, 222, 222, 222, 226, 226, 226, 260, 274, 274, 286, 286, 296, 296, 296, 316, 350, 351], "ζ = 1/4*": [20, 20, 44, 45, 45, 52, 53, 53, 59, 69, 69, 72, 87, 87, 146, 146, 150, 175, 179, 179, 183, 197, 197, 210, 210, 222, 226, 226, 233, 233, 239, 263, 270, 270, 284, 284, 294, 294, 300, 319, 347, 349], "ζ = 1/2": [31, 31, 38, 38, 46, 51, 58, 58, 59, 73, 73, 98, 98, 120, 123, 135, 135, 165, 179, 179, 193, 210, 210, 214, 214, 215, 230, 230, 246, 246, 256, 258, 258, 265, 285, 285, 290, 290, 307, 322, 344, 346]}}, "density_of_states": {"bin_width_cm-1": 20, "percent_of_modes": [0, 6, 11, 8, 5, 4, 4, 4, 3, 7, 9, 6, 7, 7, 9, 4, 0, 5]}, "mean_frequency_cm-1": 179, "mean_frequency_by_element_cm-1": {"Hg": 59, "In": 115, "S": 240}, "debye_temperature_of_the_mean_frequency_K": 343, "widest_gap_cm-1": 19, "branch_groups": [{"branches": 40, "range_cm-1": [0, 322], "kinetic_energy_percent": {"S": 55, "In": 30, "Hg": 15}}, {"branches": 2, "range_cm-1": [341, 351], "kinetic_energy_percent": {"S": 98}}], "zero_point_energy_meV_per_atom": 33.2, "vibrational_free_energy_meV_per_atom": {"50 K": 32, "100 K": 27, "200 K": 6, "298 K": -25, "600 K": -163, "1000 K": -405}, "vibrational_entropy_J_per_K_mol_atoms": {"50 K": 5.6, "100 K": 13.3, "200 K": 26.0, "298 K": 34.9, "600 K": 51.6, "1000 K": 64.2}, "isochoric_heat_capacity_J_per_K_mol_atoms": {"50 K": 7.8, "100 K": 14.8, "200 K": 21.2, "298 K": 23.1, "600 K": 24.5, "1000 K": 24.8}, "isochoric_specific_heat_at_298_K_J_per_g_K": 0.29, "mean_on_site_force_constant_N_per_m": {"Hg": 60, "In": 119, "S": 117}, "rms_displacement_along_one_axis_at_298_K_Å": {"Hg": 0.139, "In": 0.114, "S": 0.102}, "rms_displacement_along_one_axis_at_0_K_Å": {"Hg": 0.043, "In": 0.042, "S": 0.051}}, "structure": {"origin_choice": 2, "cell": {"a": 10.943}, "sites": [["Hg", "8a", 0.125, 0.125, 0.125], ["In", "16d", 0.5, 0.5, 0.5], ["S", "32e", 0.2601, 0.2601, 0.2601]], "relaxed_in": "r²SCAN", "starting_structure": "a measured one from the Crystallography Open Database"}, "ground_state": {"method": "r²SCAN", "program": "dft", "energy_above_hull_meV_per_atom": 0, "magnetic_order": "none"}, "notes_on_the_results": {"notes": ["The optical frequencies at Γ are without the shift of the longitudinal modes, which takes none above the highest.", "The zone's boundary is listed only where a wave doubles the cell. The softest mode there has 53% of its kinetic energy on Hg, 35% on In and 13% on S, and moves the atoms mostly across the wavevector. Hg moves furthest.", "The remaining notes are on the crystal's structure and ground state.", "Learned potentials relaxed some other structures of this formula and put them higher, and DFT didn't calculate them, so one may still be lower.", "Without spin–orbit coupling, a narrow gap in r²SCAN of a compound of Sb, Te, Hg or Tl can be too wide as well as too narrow."]}, "run_times": {"this_property": ["r²SCAN single point (14 atoms, 6×6×6 k-mesh): 17 s on 4 vCPUs (AMD EPYC).", "r²SCAN single point, 14 runs: from 24 s (14 atoms, 6×6×6 k-mesh) to 68 s (28 atoms, 108 k-points) on 16 vCPUs (AMD EPYC), summing to 12 min.", "r²SCAN DFPT permittivity and Born charges with their ground state (14 atoms, 4×4×4 k-mesh, 7×7×7 k-mesh for the density and further k-points of its own for the field's response): 56 s on 16 vCPUs (Intel Xeon).", "phonopy, phonon spectrum and thermal properties from given force constants (14 atoms): 3 s on 4 vCPUs (AMD EPYC).", "phonopy, phonon density of states from given force constants (14 atoms): 2 s on 4 vCPUs (AMD EPYC).", "phonopy, phonon dispersion from given force constants (14 atoms): 2 s on 4 vCPUs (AMD EPYC).", "Together these used 3.5 vCPU-hours."]}}